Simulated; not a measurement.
{"formula": "CoHf3Se6", "space_group": "R-3", "property": "magnetic moments under pressure", "method": {"name": "r²SCAN, from cells of slightly less and more volume with the shape and atoms relaxed, at 0 K", "program": "dft", "known_error": "In our tests of r²SCAN on three strongly magnetic metals, the net moment's fall with pressure was within 12% of the measured one in two of them, but three times too small in YFe₂, and in 29 crystals whose d ln m/d ln V was 1 or more, another meta-GGA found no magnetic order in half, and typically differed by a factor of two in the rest."}, "notes": ["The values leave out spin–orbit coupling.", "The remaining notes are on the crystal's structure and ground state.", "Without a U, r²SCAN can turn an insulating sulfide or selenide with moments into a metal, as r²SCAN did GaV₄S₈ in our tests, though most such metals had no gap in HSE06 either.", "r²SCAN can give a metal moments that are too large, or that the real one lacks, and can choose the wrong order.", "r²SCAN puts the magnetic metals Cr, Fe and Co too low in energy beside many of their compounds, so this crystal's energy above the hull may be too high."], "caution": "The crystal's structure or ground state is in some doubt; see the notes after the results.", "values": {"log_moment_slope_with_log_volume": 0.17, "hydrostatic_bulk_modulus_GPa": 58.6}, "structure": {"cell": {"a": 6.459, "c": 18.339}, "sites": [["Co", "3a", 0, 0, 0], ["Hf", "3b", 0, 0, 0.5], ["Hf", "6c", 0, 0, 0.1664], ["Se", "18f", -0.0001, 0.3325, 0.4129]], "relaxed_in": "r²SCAN", "starting_structure": "a guess, made by putting other elements into a known structure and scaling its cell"}, "ground_state": {"method": "r²SCAN", "program": "dft", "energy_above_hull_meV_per_atom": 89, "magnetic_order": "antiferromagnetic", "kind_of_order_is_decided_in_this_method": false}, "notes_on_the_results": {"notes": ["With 2% less and more volume (steps of 0.02 in ln V), and the shape and atoms relaxed, in the same magnetic order, the pressure changes by +1.24 and −1.11 GPa, which is a bulk modulus of 58.6 GPa. Each 1% of volume changes a by 0.28% and c by 0.44%.", "The integral of the spin density's size, which is 0.23 μB per atom, changes by −0.38% when squeezed and by +0.29% when stretched, so d ln m/d ln V is 0.17.", "The remaining notes are on the crystal's structure and ground state.", "The magnetic order is undecided, since the lowest states are too close to rank with confidence."]}, "run_times": {"this_property": ["r²SCAN relaxation in a fixed cell, 9 runs (20 atoms, 224 k-points, spin-polarised): from 3.1 min (1 step) to 11 min (4 steps) on 16 vCPUs (Intel Xeon), summing to 68 min."]}}